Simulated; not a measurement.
{"formula": "V2Se9", "space_group": "C2/c", "property": "magnetic ordering temperature, exchange couplings and magnons", "method": {"name": "r²SCAN linear response, with a classical Monte Carlo", "program": "The DFT code and UppASD 6.0.2"}, "notes": ["The spins are turned slightly, with all the electrons free to relax, and the energy is mapped on E = −Σ J e·e over pairs of unit vectors, so a positive J favours parallel spins.", "The magnons are from linear spin-wave theory without anisotropy.", "The Curie–Weiss temperature is much rougher than an ordering temperature, and can have the wrong sign where couplings compete.", "A coupling's neighbours are the number of such pairs that an atom of its first site has, on average.", "With the same couplings, quantum spins S would have mean-field and Curie–Weiss temperatures (S + 1)/S times as large as these classical ones.", "The remaining notes are on the crystal's structure and ground state.", "Without a U, the gap in r²SCAN+rVV10 of a compound with moments on an open d shell can be several times too narrow.", "r²SCAN+rVV10 can choose the wrong magnetic order, or give one to a crystal that really has none."], "values": {"neel_temperature_K": 34, "mean_field_temperature_K": 498, "curie_weiss_temperature_K": -473, "model_keeps_the_order": true, "magnon_bandwidth_meV": 112, "fastest_magnon_speed_km_per_s": 59, "slowest_magnon_speed_km_per_s": 14, "mean_spins_by_hirshfeld_partitioning_μB": {"V": 1.06}, "chief_couplings": [{"pair": "V–V", "distance_Å": 2.94, "neighbours": 1, "spins": "opposed", "J_meV": -121.6}, {"pair": "V–V", "distance_Å": 3.61, "neighbours": 1, "spins": "parallel", "J_meV": 5.9}, {"pair": "V–V", "distance_Å": 8.21, "neighbours": 2, "spins": "opposed", "J_meV": -0.8}, {"pair": "V–V", "distance_Å": 8.21, "neighbours": 2, "spins": "opposed", "J_meV": 0.0}, {"pair": "V–V", "distance_Å": 8.31, "neighbours": 1, "spins": "opposed", "J_meV": -2.5}]}, "structure": {"cell": {"a": 10.705, "b": 12.461, "c": 8.145, "beta": 94.73}, "sites": [["V", "8f", 0.1261, 0.2328, 0.4117], ["Se", "4e", 0, 0.0852, 0.25], ["Se", "8f", 0.0599, 0.1512, 0.9608], ["Se", "8f", 0.1011, 0.3108, 0.1093], ["Se", "8f", 0.1658, 0.341, 0.6761], ["Se", "8f", 0.2396, 0.4139, 0.4441]], "relaxed_in": "r²SCAN+rVV10", "starting_structure": "a calculated one from the Materials Project"}, "ground_state": {"method": "r²SCAN+rVV10", "program": "dft", "energy_above_hull_meV_per_atom": 0, "magnetic_order": "antiferromagnetic"}, "notes_on_the_results": {"notes": ["In this calculation it is an insulator. The spins of V are given the atoms' own moments, by Hirshfeld's partitioning, since the DFT code's figure for the moment that turns with each is much smaller, or of the other sign. The magnons depend on that choice, and are rough.", "All of one atom's couplings add up to: V +129 meV. In such a sum each counts as positive where it favours this order. The model fades them out between 7 and 14 Å, and each sum is of the faded ones, though the chief couplings are given whole. In the model, parallel spins lie 125 meV per spin above this order, with the structure held.", "In the model this order is stable against every small turn, so no spiral, canting or other order lies lower.", "The response is on a k-mesh of 24 points, with a smearing of 0.05 eV."]}, "run_times": {"this_property": ["r²SCAN single point (44 atoms, 20 k-points, spin-polarised, light settings): 4.5 min on 16 vCPUs (AMD EPYC).", "r²SCAN single point with exchange couplings (44 atoms, 24 k-points, spin-polarised): 8.6 min on 16 vCPUs (Intel Xeon).", "UppASD, classical Heisenberg Monte Carlo temperature scan with the model's ground state and spin waves (8 spins and 368 couplings per cell, supercells of some thousands of spins): 3.4 min on 2 vCPUs (AMD EPYC).", "Together these used 3.6 vCPU-hours."]}}